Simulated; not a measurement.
{"formula": "CrSe2", "space_group": "R3m", "property": "spontaneous polarisation and its reversal", "method": {"name": "r²SCAN+rVV10, with a search for a non-polar structure from which the Berry phase could be followed, at 0 K", "program": "The DFT code, with our own scripts for that search", "known_error": "The error of these figures isn't known, since our tests against measurement counted no such run."}, "notes": ["References were sought only in the cell of the crystal's magnetic order. An antipolar order that needs a larger cell wasn't tried, and could lie far lower, even below the crystal.", "The remaining notes are on the crystal's structure and ground state.", "Without a U, the gap in r²SCAN+rVV10 of a compound with moments on an open d shell can be several times too narrow.", "r²SCAN+rVV10 can choose the wrong magnetic order, or give one to a crystal that really has none."], "caution": "Some of these results are doubtful; see the notes after them.", "structure": {"cell": {"a": 3.302, "c": 19.253}, "sites": [["Cr", "3a", 0, 0, 0], ["Se", "3a", 0, 0, 0.252], ["Se", "3a", 0, 0, 0.4148]], "relaxed_in": "r²SCAN+rVV10", "starting_structure": "a guess, made by putting other elements into another crystal's structure, and relaxing or resizing it with learned potentials"}, "values": {"spontaneous_polarisation_μC_per_cm2": null, "switching_barrier_upper_bound_meV_per_atom": null, "polar_well_depth_upper_bound_meV_per_atom": null, "ideal_switching_field_upper_bound_MV_per_cm": null}, "ground_state": {"method": "r²SCAN+rVV10", "program": "dft", "energy_above_hull_meV_per_atom": 151, "magnetic_order": "antiferromagnetic", "kind_of_order_is_decided_in_this_method": false}, "notes_on_the_results": {"notes": ["No polarisation or barrier is given. The reference is a non-polar structure halfway to the reversed crystal, but it came out with no gap, or one under 0.15 eV, which in a magnet may be a failing of the calculation. Each atom is taken straight to a nearby place of its kind in the reversed copy, so routes on which a group turns far, and most on which layers slide, aren't tried.", "Relaxed with its symmetry held, the reference has space group P-1, and came out 87.5 meV per atom below the crystal.", "With its own axes and origin, it has a = 3.418 Å, b = 5.95 Å, c = 6.865 Å, alpha = 64.64°, beta = 75.83° and gamma = 89.91°, with Cr at 2i (0.2295, 0.2507, 0.4997), Se at 2i (0.1399, 0.7951, 0.7504) and Se at 2i (0.3863, 0.7054, 0.2489).", "Another reference, in space group P2/c, lies 87.2 meV per atom below the crystal, so the crystal is at best metastable. It gives no polarisation, since it came out with no gap, or one under 0.15 eV, which in a magnet may be a failing of the calculation.", "Another reference, in space group P2/m, lies 21.1 meV per atom below the crystal, so the crystal is at best metastable. It gives no polarisation, since it came out with no gap, or one under 0.15 eV, which in a magnet may be a failing of the calculation.", "The lowest reference did relax, but we give no depth for the polar well where a calculation on its route failed or is in doubt.", "The reference lies below the crystal, so the crystal is at best metastable.", "The remaining notes are on the crystal's structure and ground state.", "Another structure of this formula, one from the Materials Project in space group P-3m1, lies 107 meV per atom below the crystal.", "The magnetic order is undecided, since the states that were compared may fill their orbitals differently.", "In its magnetic order, a distortion strains the crystal by up to 0.8% and shifts atoms by up to 0.01 Å, which is averaged out in the structure that is given."]}, "run_times": {"this_property": ["r²SCAN+rVV10 relaxation, 9 runs (12 atoms, spin-polarised): from 34 s (75 k-points, 12 steps) to 67 s (160 k-points, 9 steps) on 16 vCPUs (AMD EPYC), summing to 6.8 min."]}}